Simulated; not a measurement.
{"formula": "CaB3O3(OH)5·4H2O", "space_group": "P2_1/c", "property": "relaxed structure and ground state", "method": {"name": "vdW-DF3-opt2", "program": "VASP 6.6.1", "in_general": "The crystal is relaxed with density functional theory in VASP, a plane-wave PAW code, using vdW-DF3-opt2, a nonlocal van der Waals functional, with spin. DFT starts from a learned potential's guess (PET-MAD or PET-OMat) where that lies near the starting structure, and from the starting structure too where the guess goes far. A few collinear magnetic orders are tried wherever a moment survives, and the relaxation keeps the starting symmetry unless such an order lowers it. All this is at 0 K, for perfectly ordered crystals, without zero-point energy, spin–orbit coupling or a Hubbard U. VASP gives the energies, forces and stresses, and our own optimiser moves the atoms and the cell, with the stress corrected for the finite cutoff."}, "caution": "Some of these results are doubtful; see the notes after them.", "structure": {"cell": {"a": 8.319, "b": 11.323, "c": 10.888, "beta": 113.3}, "sites": [["Ca", "4e", 0.1407, 0.1425, 0.019], ["H", "4e", 0.0392, 0.7025, 0.7991], ["H", "4e", 0.2009, 0.7194, 0.0274], ["H", "4e", 0.1983, 0.05, 0.422], ["H", "4e", 0.1673, 0.0983, 0.5918], ["H", "4e", 0.285, 0.1025, 0.2895], ["H", "4e", 0.3363, 0.5967, 0.6528], ["H", "4e", 0.3486, 0.5886, 0.8488], ["H", "4e", 0.3512, 0.1428, 0.5938], ["H", "4e", 0.3819, 0.0782, 0.8968], ["H", "4e", 0.3726, 0.7239, 0.8321], ["H", "4e", 0.3429, 0.2375, 0.3099], ["H", "4e", 0.451, 0.6369, 0.1954], ["H", "4e", 0.5018, 0.6508, 0.4833], ["B", "4e", 0.015, 0.527, 0.7507], ["B", "4e", 0.1887, 0.6095, 0.4453], ["B", "4e", 0.2395, 0.5818, 0.2312], ["O", "4e", 0.0031, 0.6532, 0.7178], ["O", "4e", 0.0355, 0.5346, 0.3779], ["O", "4e", 0.1027, -0.005, 0.6807], ["O", "4e", 0.1178, 0.7244, 0.464], ["O", "4e", 0.196, 0.4955, 0.8426], ["O", "4e", 0.2212, 0.1495, 0.5436], ["O", "4e", 0.2942, 0.6265, 0.3597], ["O", "4e", 0.3256, 0.6107, 0.15], ["O", "4e", 0.3002, 0.55, 0.5694], ["O", "4e", 0.3375, 0.1683, 0.2523], ["O", "4e", 0.3815, 0.1536, 0.9405], ["O", "4e", 0.425, 0.647, 0.8266]], "relaxed_in": "vdW-DF3-opt2", "starting_structure": "one from the Crystallography Open Database (Clark, Acta Crystallographica, 1959, doi:10.1107/S0365110X59000457), to which we added H by geometry", "before_relaxation": {"space_group": "P2_1/c", "cell": {"a": 8.405, "b": 12.06, "c": 10.63, "beta": 114}, "sites": [["Ca", "4e", 0.16, 0.129, 0.022], ["H", "4e", 0.0565, 0.7186, 0.7778], ["H", "4e", 0.154, 0.7328, 0.0218], ["H", "4e", 0.2016, 0.0012, 0.4505], ["H", "4e", 0.2063, 0.1214, 0.6147], ["H", "4e", 0.2621, 0.113, 0.2819], ["H", "4e", 0.3215, 0.5918, 0.6401], ["H", "4e", 0.3351, 0.6268, 0.8426], ["H", "4e", 0.3404, 0.1774, 0.5594], ["H", "4e", 0.3449, 0.0835, 0.882], ["H", "4e", 0.3817, 0.7485, 0.8033], ["H", "4e", 0.3879, 0.2204, 0.3163], ["H", "4e", 0.4121, 0.5927, 0.134], ["H", "4e", 0.4874, 0.6446, 0.5036], ["B", "4e", 0.024, 0.533, 0.768], ["B", "4e", 0.165, 0.608, 0.427], ["B", "4e", 0.211, 0.578, 0.206], ["O", "4e", 0.01, 0.652, 0.72], ["O", "4e", 0.018, 0.532, 0.361], ["O", "4e", 0.081, 0.01, 0.664], ["O", "4e", 0.088, 0.708, 0.457], ["O", "4e", 0.213, 0.514, 0.863], ["O", "4e", 0.216, 0.166, 0.54], ["O", "4e", 0.248, 0.631, 0.326], ["O", "4e", 0.29, 0.601, 0.123], ["O", "4e", 0.296, 0.56, 0.548], ["O", "4e", 0.356, 0.15, 0.264], ["O", "4e", 0.385, 0.149, 0.943], ["O", "4e", 0.414, 0.669, 0.812]]}}, "values": {"volume_Å3_per_atom": 8.12, "density_g_per_cm3": 1.96, "formation_energy_eV_per_atom": -1.636, "band_gap_eV": 5.08, "least_direct_gap_eV": 5.08, "magnetic_order": "none"}, "notes_on_the_results": {"notes": ["Relaxed CaB₃O₃(OH)₅·4H₂O: space group P2_1/c, 116 atoms in the primitive cell, 8.12 Å³ per atom, 1.96 g/cm³", "Neighbours: Ca has 8 O at 2.38 to 2.50 Å. H1, H2, H6, H10 and H11 have 1 O at 0.99 Å, and face 1 O at 1.81 to 1.88 Å (O–H···O 165 to 174°). H3, H4, H5, H7, H8, H12 and H13 have 1 O at 1.00 to 1.02 Å, and face 1 O at 1.57 to 1.74 Å (O–H···O 165 to 177°). H9 has 1 O at 0.98 Å, and faces 1 O at 2.42 Å (O–H···O 149°). B1 and B2 have 4 O at 1.46 to 1.52 Å. B3 has 3 O (1 at 1.36 and 2 at 1.38 Å). O1, O4 and O9 have 1 H at 0.99 Å, 1 B at 1.47 to 1.48 Å and 1 Ca at 2.38 to 2.50 Å. O2 has 2 B at 1.46 and 1.47 Å (128° apart) and 2 Ca at 2.47 and 2.49 Å. O3 and O7 have 2 B at 1.36 to 1.52 Å (122 to 124° apart). O5 and O8 have 1 H at 1.00 to 1.01 Å and 1 B at 1.38 to 1.48 Å. O6, O10 and O11 have 2 H at 0.98 to 1.02 Å (101 to 106° apart) and 1 Ca at 2.43 to 2.47 Å. O12 has 2 H at 0.99 and 1.01 Å (103° apart). The shortest Ca–Ca distance is 3.91 Å.", "The strongest bonds, judged by their lengths, form separate Ca₂H₂₂B₆O₂₂ and H₂O groups, and the shortest contact between those is H–O at 1.63 Å. Between atoms other than H it is O–O at 2.62 Å.", "DFT ends in this structure from the starting structure. From a learned potential's guess it ends with 104 of the 116 atoms over 0.15 Å from their places here, by up to 0.99 Å for H, in a cell that is strained by up to 6%. That is 316 meV lower for all 116 atoms together, though on another k-mesh.", "Formation energy: −1.636 eV per atom, from fcc Ca (space group Fm-3m), H₂ molecules, α-rhombohedral B (space group R-3m) and O₂ molecules.", "Magnetism: no moments survive from a start with parallel spins.", "Band gap (vdW-DF3-opt2): 5.08 eV, direct, at Γ."]}, "run_times": {"this_calculation": ["The learned potential PET-MAD, first guess at the structure, which DFT may not use (116 atoms): 77 s on 4 vCPUs (AMD EPYC).", "VASP, vdW-DF3-opt2 single point, 2 runs (116 atoms, 6 k-points, spin-polarised, light settings): 14 to 42 min each on 32 vCPUs (AMD EPYC).", "The learned potential PET-OMat, finite-difference Hessian to precondition DFT's relaxation, 6 runs (116 atoms): 52 to 81 s each on 4 vCPUs (AMD EPYC), summing to 6.5 min.", "VASP, vdW-DF3-opt2 relaxation, 5 runs (116 atoms): from 20 min (4 k-points, 5 steps) to 56 min (6 k-points, 9 steps) on 32 vCPUs, summing to 3.2 h.", "VASP, vdW-DF3-opt2 relaxation, unconverged (116 atoms, 4 k-points, 26 steps): 1.9 h on 32 vCPUs (AMD EPYC).", "VASP, vdW-DF3-opt2 single point with band energies (116 atoms, 12 k-points, bands at 60 k-points): 56 min on 32 vCPUs (AMD EPYC).", "Together these used 223 vCPU-hours."]}}